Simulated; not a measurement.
{"formula": "Ni2PtSn", "space_group": "Fm-3m", "property": "optical response and colour of a metal", "method": {"name": "r²SCAN", "program": "dft", "known_error": "In our tests on 21 metals, its reflectance near 633 nm missed the measured one by 4 percentage points in the median, but by 19 to 28 in copper, TiN and AuAl₂, and in an earlier test by 38 in VN."}, "notes": ["The spectrum is that of independent particles, without local fields or spin–orbit coupling. The free electrons' damping isn't calculated, but taken as 0.1 eV. The transitions between bands are smeared by 0.1 eV, and their lifetimes, which would smooth peaks and dips, are left out.", "A reflectance is a flat surface's at normal incidence, and the colour is that of its mirror reflection in daylight. They and ε are means over polarisations. The film is free-standing and has that mean ε, and the sunlight is AM1.5G. The sphere is far smaller than the wavelength, and a value for a range is a mean over photon energy. The dip is the lowest clear local minimum from 390 to 750 nm, and its place is only rough.", "The lowest plasmon is taken as the first energy at which ε₁ rises through zero with an ε₂ under 2, or under 5 if that zero is sharp. The strongest peak of energy loss can lie far higher. Over 8 eV ε₁ often grazes zero, so the plasmon can be many eV wide, and another zero could have counted. Its energy hasn't been tested against measurement."], "values": {"unscreened_plasma_energy_of_free_electrons_eV": 6.37, "lowest_plasmon_eV": 13.85, "interband_onset_eV": null, "reflectance_percent": {"450 nm": 38, "550 nm": 55, "633 nm": 59, "650 nm": 59}, "permittivity_at_633_nm": {"ε1": -6.0, "ε2": 16}, "dip_in_reflectance": {"wavelength_nm": 460, "reflectance_percent": 37}, "interband_ε2": {"0.5 eV": 38, "0.75 eV": 21, "1 eV": 19, "1.25 eV": 16, "1.5 eV": 17, "2 eV": 14, "3 eV": 10, "5 eV": 8.9}, "plasmonic_quality_−ε1/ε2_at_633_nm": 0.39, "colour_CIELAB": {"L*": 79, "a*": -1, "b*": 16, "C*": 16}, "sunlight_absorbed_by_an_opaque_piece_percent": 38, "daylight_through_a_10_nm_film_percent": 35, "absorption_of_a_small_sphere_in_water_um2_per_um3": {"400 to 700 nm": 22, "700 to 1350 nm": 6.3}, "mean_interband_ε2_from_800_to_2500_nm": 20}, "structure": {"cell": {"a": 6.052}, "sites": [["Ni", "8c", 0.25, 0.25, 0.25], ["Pt", "4a", 0, 0, 0], ["Sn", "4b", 0.5, 0.5, 0.5]], "relaxed_in": "r²SCAN", "starting_structure": "a calculated one from the Alexandria database"}, "ground_state": {"method": "r²SCAN", "program": "dft", "energy_above_hull_meV_per_atom": 117, "magnetic_order": "none"}, "notes_on_the_results": {"notes": ["The mean ε₁ first rises through zero at 2.63 eV, but with an ε₂ of 8.2 that is too damped to count as a plasmon. The lowest zero that is sharp, or has little loss, is the plasmon at 13.85 eV.", "Up to 8 eV, the mean ε₂ of the transitions between bands has local peaks of 10 at 3.0 eV and 9.6 at 5.5 eV. It is already over 1 at 0.3 eV, the lowest energy that is looked at, so no onset is given. A clear window, in which it stays under 1 just above the plasmon, is looked for only where the plasmon lies under 5 eV.", "Between 0.5 and 5 eV, a small sphere of it in water absorbs with its most prominent peak at 2.56 eV, where its cross-section for each volume is 31 μm² per μm³ and ε is −1.2 + 8.3i. By 5 eV that cross-section has risen further, to 45. The sphere's plasmon needs ε₁ near −3.5 and a small ε₂.", "The remaining notes are on the crystal's structure and ground state.", "Another structure of this formula, one from OQMD in space group P4/mmm, lies 77 meV per atom below the crystal."]}, "run_times": {"this_property": ["r²SCAN single point with independent-particle optics (4 atoms, 10×10×10 k-mesh, 69 bands, k·p interpolation between the k-points): 16 s on 4 vCPUs (AMD EPYC)."]}}